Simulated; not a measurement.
{"formula": "Co3InSnS2", "space_group": "R-3m", "property": "orbital make-up of the electronic states", "method": {"name": "r²SCAN, with Löwdin's projections of the states", "program": "our DFT code", "known_error": "In our tests on 61 crystals, our DFT code and VASP agreed within 0.05 eV on a centre and 1 point on a share nine times in ten, but another choice of orbitals often changes a share by 10 to 60% of itself, and typically moves a centre by 0.1 eV, or by 0.3 for an early metal's d and 0.7 for a metal's p."}, "notes": ["Our DFT code projects the states on free atoms' orbitals, made orthogonal by Löwdin's method, and our own script averages over energy, so counts and shares are approximate.", "A shell's centre is the mean energy of the middle 80% of its filled states, over all its element's atoms, and its marks are the means around their 10% and 90% points. Its count includes its share of the bonds, so a formally empty shell has one too.", "Energies are from the Fermi level, and states are counted down to −12 eV, or −17 for In 5s, In 5p, Sn 5s, Sn 5p and S 3p. A shell may have gaps between its marks, so its centre is a mean and needn't be a level. Weight in a distant band can pull a mark far out, and the centre too.", "Densities of states are of both spins, and are converged to about 5%, except beside narrow peaks and in dips. Those at the Fermi level are averaged over about 0.1 eV, so beside a steep edge they take in its tail.", "The rest of the states lies in shells that aren't named, such as most elements' outer s, or in no orbital, as between the atoms. Most metals' empty p shells aren't projected on, so their neighbours' counts and shares take in part of that weight.", "These states are calculated without spin–orbit coupling, which would split In 5p and Sn 5p.", "The remaining notes are on the crystal's structure and ground state.", "A crystal with this formula and space group has been made, but this one began from another, predicted structure, and needn't have the same arrangement of atoms.", "r²SCAN puts the magnetic metals Cr, Fe and Co too low in energy beside many of their compounds, so this crystal's energy above the hull may be too high."], "caution": "Some of these results are doubtful; see the notes after them.", "structure": {"cell": {"a": 5.336, "c": 13.134}, "sites": [["Co", "9d", 0.5, 0, 0.5], ["In", "3b", 0, 0, 0.5], ["Sn", "3a", 0, 0, 0], ["S", "6c", 0, 0, 0.2787]], "relaxed_in": "r²SCAN", "starting_structure": "a calculated one from the Open Quantum Materials Database"}, "values": {"filled_shells": {"Co 3d": {"electrons_per_atom": 7.9, "centre_eV": -1.98, "lower_mark_eV": -4.5, "upper_mark_eV": -0.8}, "In 5s": {"electrons_per_atom": 1.3, "centre_eV": -5.89, "lower_mark_eV": -8.3, "upper_mark_eV": -2.9}, "In 5p": {"electrons_per_atom": 2.0, "centre_eV": null, "lower_mark_eV": null, "upper_mark_eV": -1.3}, "Sn 5s": {"electrons_per_atom": 1.5, "centre_eV": -7.77, "lower_mark_eV": -9.2, "upper_mark_eV": -3.8}, "Sn 5p": {"electrons_per_atom": 2.5, "centre_eV": -3.89, "lower_mark_eV": -8.6, "upper_mark_eV": -1.2}, "S 3p": {"electrons_per_atom": 4.4, "centre_eV": -5.04, "lower_mark_eV": -7.6, "upper_mark_eV": -1.9}}, "states_at_the_fermi_level_per_eV_per_atom": 0.14, "mean_states_per_eV_per_atom_in_ranges_from_the_fermi_level": {"−1.5 to 0 eV": 1.05, "−0.3 to 0 eV": 0.058, "0 to 0.3 eV": 0.66, "0 to 1.5 eV": 0.49}, "shares_at_the_fermi_level_percent": {"Co 3d": 85, "S 3p": 6, "In 5p": 3, "Sn 5p": 2, "Sn 5s": 2, "In 5s": 1, "the rest": 1}, "states_at_the_fermi_level_per_eV_per_atom_of_its_element": {"Co 3d": 0.27, "In 5s": 0.006, "In 5p": 0.032, "Sn 5s": 0.016, "Sn 5p": 0.018, "S 3p": 0.03}}, "ground_state": {"method": "r²SCAN", "program": "our DFT code", "energy_above_hull_meV_per_atom": 62, "magnetic_order": "none"}, "notes_on_the_results": {"notes": ["Part of In 5p lies far down, among the s bands, which pull its lower mark down to −11.3 eV, and can pull its centre too, which comes out at −3.94 eV, so neither is given as a value.", "Averaged over about 0.1 eV, the curve that gives the ranges' means has 0.362 at its own Fermi level, so the figures at the Fermi level depend much on how the states are smeared and sampled.", "Within 1.5 eV of the Fermi level the density of states, per eV and atom and averaged over about 0.1 eV, is highest (2.56) at −1.15 eV. It stays above half of that from −1.33 to −0.78 eV. Within 1.5 eV of the Fermi level it is lowest (0.052) at −0.15 eV.", "The remaining notes are on the crystal's structure and ground state.", "Another structure of this formula, one from the Materials Project in space group R-3m too but with its atoms arranged differently, lies 28 meV per atom below the crystal."]}, "run_times": {"this_property": ["Our DFT code, r²SCAN single point with density of states (7 atoms, 8×8×8 k-mesh, 15×15×15 k-mesh for the density of states): 12 s on 16 vCPUs (AMD EPYC)."]}}